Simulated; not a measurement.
{"formula": "PdCu2Ag", "space_group": "Cmmm", "property": "Bader charges", "method": {"name": "r²SCAN, with Bader's analysis of the density", "program": "our DFT code", "known_error": "In our tests on over 100 crystals, our DFT code's and VASP's mean charges of an element differed by 0.01 e in the median, and by about 0.3 e at most, in perchlorates, where our DFT code's match a calculation with all the electrons."}, "notes": ["A Bader charge is not an oxidation state: in a salt it's usually smaller, and in an alloy it also counts how the atoms share the space.", "Our own script averages the atoms' charges, and gives any maximum of the density on a bond between two like atoms of a non-metal or metalloid to those atoms.", "Electrons between the atoms, as in an electride, count as an atom's unless the density has a maximum there."], "structure": {"cell": {"a": 5.62, "b": 6.903, "c": 2.836}, "sites": [["Pd", "2a", 0, 0, 0], ["Cu", "4f", 0.25, 0.25, 0.5], ["Ag", "2b", 0.5, 0, 0]], "relaxed_in": "r²SCAN", "starting_structure": "a calculated one from the Alexandria database"}, "values": {"mean_charges_e": {"Pd": -0.33, "Cu": 0.19, "Ag": -0.04}, "mean_basin_volumes_Å3": {"Pd": 16.3, "Cu": 11.6, "Ag": 15.5}}, "ground_state": {"method": "r²SCAN", "program": "our DFT code", "energy_above_hull_meV_per_atom": 61, "magnetic_order": "none"}, "run_times": {"this_property": ["Our DFT code, r²SCAN single point with Bader charges (4 atoms, 3,744 k-points): 35 s on 4 vCPUs (AMD EPYC)."]}}